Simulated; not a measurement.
{"formula": "TaNb2S6", "space_group": "C2/m", "property": "electric field gradients and quadrupole couplings", "method": {"name": "r²SCAN+rVV10", "program": "dft", "known_error": "In our tests on 74 crystals, 83 quadrupole couplings of various elements lay typically 10% from the measured ones, and within 25% four times in five, though small ones can be far off."}, "notes": ["The gradients are for atoms at rest. Vzz is the tensor's principal value of largest size. A coupling is the size of eQVzz/h, for the isotope's tabulated quadrupole moment Q (Stone, IAEA, INDC(NDS)-0833, 2021). A site's number counts its element's sites in the structure's order.", "Spin–orbit coupling is left out, which can move the gradients at and beside Ta. In our tests it moved some heavy elements' by next to nothing, and Bi's in Bi₂Se₃ by over half."], "caution": "Some of these results are doubtful; see the notes after them.", "structure": {"cell": {"a": 15.695, "b": 3.376, "c": 7.18, "beta": 108.56}, "sites": [["Ta", "2a", 0, 0, 0], ["Nb", "4i", 0.3258, 0, 0.6513], ["S", "4i", 0.1643, 0, 0.0849], ["S", "4i", 0.1635, 0, 0.5896], ["S", "4i", 0.4979, 0, 0.7508]], "relaxed_in": "r²SCAN+rVV10", "starting_structure": "a calculated one from the Alexandria database"}, "values": {"sites": {"Ta": {"Vzz_1e21_V_per_m2": -15.0, "asymmetry": 0.16, "isotope": "181Ta", "quadrupole_coupling_size_MHz": 1153, "highest_NQR_line_MHz": 246}, "Nb": {"Vzz_1e21_V_per_m2": -6.21, "asymmetry": 0.23, "Vzz_axis": "at 43° to its shortest bond (to S)", "isotope": "93Nb", "quadrupole_coupling_size_MHz": 48.1, "highest_NQR_line_MHz": 7.98}, "S1": {"Vzz_1e21_V_per_m2": -1.86, "asymmetry": 0.49, "isotope": "33S", "quadrupole_coupling_size_MHz": 3.12, "highest_NQR_line_MHz": 1.62}, "S2": {"Vzz_1e21_V_per_m2": -1.63, "asymmetry": 0.42, "isotope": "33S", "quadrupole_coupling_size_MHz": 2.73, "highest_NQR_line_MHz": 1.41}, "S3": {"Vzz_1e21_V_per_m2": -2.02, "asymmetry": 0.59, "isotope": "33S", "quadrupole_coupling_size_MHz": 3.39, "highest_NQR_line_MHz": 1.79}}}, "ground_state": {"method": "r²SCAN+rVV10", "program": "dft", "energy_above_hull_meV_per_atom": 31, "magnetic_order": "none"}, "notes_on_the_results": {"notes": ["By Löwdin's projections, Nb's d orbitals hold 4.02 electrons, and dxy + dx²−y² − (dxz + dyz)/2 − dz² is −0.10, with z along the axis of Vzz. These counts move charge from anions to cations, so they compare only between sites with like neighbours, and to about 0.03 electron. A positive imbalance makes Vzz more positive, but uneven p orbitals, which aren't counted, often outweigh it.", "At Ta, S1, S2 and S3, a coarser mesh of k-points may change the gradient by up to a quarter, or by 0.04 × 10²¹ V/m² where it is small."]}, "run_times": {"this_property": ["r²SCAN+rVV10 single point with electric field gradients, 2 runs (9 atoms): 22 s (1,323 k-points) and 23 s (2,304 k-points) on 16 vCPUs (AMD EPYC).", "r²SCAN+rVV10 single point (9 atoms, 525 k-points): 13 s on 16 vCPUs (AMD EPYC).", "Together these used 15 vCPU-minutes."]}}